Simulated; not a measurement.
{"formula": "LaIrPN", "space_group": "P4/nmm", "property": "electric field gradients and quadrupole couplings", "method": {"name": "r²SCAN", "program": "dft", "known_error": "These runs use's own PAW data, which differ from the ground state's."}, "notes": ["The gradients are for atoms at rest. Vzz is the tensor's principal value of largest size. A coupling is the size of eQVzz/h, for the isotope's tabulated quadrupole moment Q (Stone, IAEA, INDC(NDS)-0833, 2021).", "Spin–orbit coupling is left out, which can move the gradients at and beside Ir. In our tests it moved some heavy elements' by next to nothing, and Bi's in Bi₂Se₃ by over half."], "caution": "Some of these results are doubtful; see the notes after them.", "values": {"sites": {"La": {"Vzz_1e21_V_per_m2": -9.59, "asymmetry": 0.0, "isotope": "139La", "quadrupole_coupling_size_MHz": 47.7, "highest_NQR_line_MHz": 10.2}, "Ir": {"Vzz_1e21_V_per_m2": -23.6, "asymmetry": 0.0, "Vzz_axis": "along c", "isotope": "191Ir", "quadrupole_coupling_size_MHz": 466, "highest_NQR_line_MHz": 233}, "P": {"Vzz_1e21_V_per_m2": 0.41, "asymmetry": 0.0}, "N": {"Vzz_1e21_V_per_m2": 1.69, "asymmetry": 0.0, "isotope": "14N", "quadrupole_coupling_size_MHz": 0.837, "highest_NQR_line_MHz": 0.628}}}, "structure": {"origin_choice": 2, "cell": {"a": 3.931, "c": 8.224}, "sites": [["La", "2c", 0.25, 0.25, 0.3349], ["Ir", "2a", 0.75, 0.25, 0], ["P", "2c", 0.25, 0.25, 0.84], ["N", "2c", 0.25, 0.25, 0.6367]], "relaxed_in": "r²SCAN", "starting_structure": "a calculated one from the Alexandria database"}, "ground_state": {"method": "r²SCAN", "program": "dft", "energy_above_hull_meV_per_atom": 0, "magnetic_order": "none"}, "notes_on_the_results": {"notes": ["By Löwdin's projections in the DFT code, Ir's d orbitals hold 8.06 electrons, and dxy + dx²−y² − (dxz + dyz)/2 − dz² is −0.13, with z along the axis of Vzz. These counts move charge from anions to cations, so they compare only between sites with like neighbours, and to about 0.03 electron. A positive imbalance makes Vzz more positive, but uneven p orbitals, which aren't counted, often outweigh it.", "The gradient at Ir is less sure than the known error says.", "At La, P and N, a coarser mesh of k-points may change the gradient by up to a quarter, or by 0.04 × 10²¹ V/m² where it is small."]}, "run_times": {"this_property": ["r²SCAN single point with electric field gradients (8 atoms, 3,150 k-points): 65 s on 4 vCPUs (Intel Xeon).", "r²SCAN single point with electric field gradients on a coarser k-mesh as a check (8 atoms, 1,440 k-points): 25 s on 4 vCPUs (Intel Xeon).", "r²SCAN single point (8 atoms, 648 k-points): 20 s on 4 vCPUs (AMD EPYC).", "Together these used 7.3 vCPU-minutes."]}}